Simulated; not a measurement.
{"formula": "MgCdZn2Se4", "space_group": "I-42m", "property": "Pockels effect", "method": {"name": "r²SCAN perturbation theory for χ⁽²⁾, the Raman tensors and the Born charges, and r²SCAN+rVV10 finite displacements for the vibrations at Γ, in a clamped cell at 0 K and at low optical frequency", "program": "The DFT code, with our own scripts for combining those by Veithen, Gonze and Ghosez's formula", "known_error": "In our tests on ten bulk crystals with gaps over 1.5 eV in r²SCAN, a main entry was typically 16% from the measured one and 0.6 to 1.3 times it, but three or four times off against films of AlN and GaN, and other entries were rougher."}, "notes": ["r is in Voigt's notation, with x, y and z along a, b and c. Symmetry gives the entries that aren't listed, and all change sign in the inverted crystal.", "Each largest value is over all polarisations of the light and directions of the field. The field's sense, which isn't given, is the one that makes r positive, and its parts' signs follow that.", "A field E changes the refractive index n by −n³rE/2.", "The remaining notes are on the crystal's structure and ground state.", "The gap in r²SCAN+rVV10 is typically 20 to 30% too narrow, by our tests."], "structure": {"cell": {"a": 5.795, "c": 11.774}, "sites": [["Mg", "2a", 0, 0, 0], ["Cd", "2b", 0, 0, 0.5], ["Zn", "4d", 0, 0.5, 0.25], ["Se", "8i", 0.2438, 0.2438, 0.1343]], "relaxed_in": "r²SCAN+rVV10", "starting_structure": "a calculated one from the Alexandria database"}, "values": {"largest_r_pm_per_V": 2.6, "largest_n3r_pm_per_V": 36.0, "largest_n3r_over_the_permittivity_along_the_field_pm_per_V": 4.12, "of_the_largest_r": {"light_polarised": "at θ = 58° from z and φ = 45° from x", "field": "at θ = 49° from z and φ = 45° from x", "electrons_part_pm_per_V": 2.24, "ions_part_pm_per_V": 0.36, "clamped_permittivity_along_the_field": 8.74, "vibrations_that_give_most": [{"frequency_cm-1": 74, "part_pm_per_V": 0.2, "kinetic_energy": "46% on Cd, 41% on Se and 11% on Mg"}, {"frequency_cm-1": 93, "part_pm_per_V": 0.08, "kinetic_energy": "53% on Se, 30% on Zn and 11% on Mg"}, {"frequency_cm-1": 201, "part_pm_per_V": 0.07, "kinetic_energy": "58% on Se and 40% on Zn"}]}, "r_pm_per_V": {"r63": -2.38, "r41": -2.17}, "electrons_parts_pm_per_V": {"r63": -1.94, "r41": -1.95}, "ions_parts_pm_per_V": {"r63": -0.44, "r41": -0.23}, "refractive_indices_for_light_polarised": {"across c": 2.402, "along c": 2.4}}, "ground_state": {"method": "r²SCAN+rVV10", "program": "dft", "energy_above_hull_meV_per_atom": 22, "magnetic_order": "none"}, "notes_on_the_results": {"notes": ["The electrons' response keeps r²SCAN's own gap, which is about 2.0 eV on its k-mesh, though a mesh can miss the band edges. The cell is clamped, as above its acoustic resonances, so the part that a piezoelectric strain adds is left out.", "The product n³r is largest for about the same light and field as r.", "The ratio of n³r to the clamped permittivity along the field is largest for about the same light and field as r."]}, "run_times": {"this_property": ["r²SCAN DFPT Raman tensors and χ⁽²⁾ with their ground state (8 atoms, 4×4×4 k-mesh, 7×7×7 k-mesh for the density and further k-points of its own for the field's response): 3.2 min on 16 vCPUs (AMD EPYC).", "r²SCAN+rVV10 finite-difference Γ-point phonons with their ground state (8 atoms, 75 k-points): 38 s on 16 vCPUs (AMD EPYC).", "r²SCAN DFPT permittivity and Born charges with their ground state (8 atoms, 75 k-points, further k-points of its own for the field's response): 64 s on 4 vCPUs (AMD EPYC).", "Together these used 66 vCPU-minutes."]}}